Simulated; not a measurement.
{"material": "amorphous In₄₁Sn₃₂Zn₂₇ oxide", "family": "amorphous oxide semiconductors", "design": {"base": "In", "second": "Zn", "second_percent": 27, "third": "Sn", "third_percent": 32, "fourth": null, "fourth_percent": 0}, "nominal_atomic_percent": {"In": 16.24, "O": 60.4, "Sn": 12.67, "Zn": 10.69}, "method": "One cell of this glass, which learned potentials quenched from the melt and DFT then relaxed. One cell's values scatter about the glass's. Springs kept the hot anions from pairing. So fast a quench leaves more disorder than a real glass has, and the composition may really crystallise or unmix. VASP then calculated the cells in r²SCAN+rVV10 at one k-point, without spin. A cell counts as relaxed if no force is over 0.15 eV/Å. A learned potential proposes how the ions follow a strain or a field, and directions in which it slides are pinned. That can leave one cell's modulus a fifth too high. The moduli are Voigt's averages, an upper bound. Neighbours are counted within 1.32 times the cation's usual distance to its three nearest anions, and their means are over the cations. The mean bond length averages each kind of bond's median. The formation energy is from the elements' crystals and molecules, whose runs had their own cutoff and k-meshes, with no correction. The electrons' responses are plain r²SCAN's. ε∞ is from our DFT code, by perturbation theory on a 3×3×3 mesh, with the cells as VASP had relaxed them. The ions' part of κ is VASP's, with Born charges from a finite field at one k-point. The spectrum is VASP's, of independent electrons on a 3×3×3 mesh, with the empty bands raised by HSE06's shift. Tauc's line is fitted where α is 30,000 to 200,000 per cm, and no gap is given where it ends well below the cells' lowest transitions. The index is at 633 nm, from our DFT code's ε∞, with that spectrum's dispersion.", "check_against_measurements": {"summary": "Against measurements on dense films and bulk glasses of oxides and oxynitrides, this method's mean error, and its root-mean-square error in a change, were: density 1% low and 5% (45 cases); Young's modulus 18% low and 21% (29 cases); index 1% high and 3% (34 cases); dielectric constant κ 3% low and 37% (76 cases); Tauc gap 13% low and 23% (31 cases, and 1 with no value). Over amorphous materials of all sorts, they were 1% high and 2% for 50 bond lengths, and 1% high and 13% for 53 coordination numbers. No formation energy or thermal conductivity was compared. Those cases had ε∞ from VASP's finite field at one k-point, so the index and κ with our DFT code's ε∞ haven't been compared with measurements.", "properties": {"density": {"bar": "met", "least_change_taken_as_resolved": "12%"}, "Young's modulus": {"bar": "missed, with an error in a change of 21% (23% among films), against a bar of 11% and 64% for predicting no change", "least_change_taken_as_resolved": "26%"}, "refractive index": {"bar": "missed, with an error in a change of 4.1% among films, against a bar of 3.5% and 19% for predicting no change", "least_change_taken_as_resolved": "7%"}, "dielectric constant κ": {"bar": "missed, with an error in a change of 37% (45% among films), against a bar of 15% and 90% for predicting no change", "least_change_taken_as_resolved": "57%"}, "mean bond length": {"bar": "missed, with an error in a change of 2.7% among films, against a bar of 2% and 22% for predicting no change", "least_change_taken_as_resolved": "4%"}, "mean coordination number": {"bar": "missed, with an error in a change of 13% (15% among films), against a bar of 10% and 69% for predicting no change", "least_change_taken_as_resolved": "17%"}}}, "atoms_in_the_cell": {"In": 16, "O": 58, "Sn": 12, "Zn": 10}, "density_g_per_cm3": 6.428, "youngs_modulus_gpa": 107.848, "mean_coordination": 5.263, "mean_bond_length_angstrom": 2.084, "formation_energy_ev_per_atom": -1.709, "static_dielectric_constant": 14.181, "refractive_index": 2.166, "bulk_modulus_gpa": 98.059, "shear_modulus_gpa": 40.954, "electronic_dielectric_constant": 4.383, "hse06_gap_between_levels_at_gamma_ev": 2.092, "failures": [], "structure_from_the_learned_potential": {"cubic_cell_side_angstrom": 10.849, "positions_angstrom": {"In": [[7.517, 9.504, 7.901], [6.651, 3.096, 3.494], [3.764, 2.669, 1.072], [0.99, 6.364, 5.647], [8.415, 3.939, 0.555], [9.211, 5.905, 3.22], [2.533, 1.987, 8.924], [2.692, 4.294, 3.866], [7.802, 6.301, 9.129], [0.931, 8.213, 3.058], [5.0, 5.172, 5.661], [5.591, 9.254, 4.473], [3.332, 10.364, 1.435], [2.285, 9.577, 6.265], [9.595, 9.969, 5.555], [4.201, 1.505, 6.04]], "O": [[2.214, 7.309, 1.391], [0.196, 1.685, 2.009], [4.995, 3.033, 4.848], [4.006, 6.657, 9.258], [9.369, 9.708, 1.279], [1.147, 6.018, 7.664], [6.808, 9.734, 2.805], [3.191, 1.007, 10.621], [2.9, 8.635, 8.024], [9.619, 3.517, 9.759], [7.554, 7.212, 3.525], [1.253, 5.996, 10.326], [4.519, 10.288, 5.878], [1.53, 10.054, 2.439], [2.596, 2.684, 6.852], [2.846, 5.205, 5.736], [4.397, 8.859, 2.696], [2.524, 4.211, 1.763], [9.977, 8.567, 4.089], [5.715, 2.589, 1.762], [5.606, 9.584, 8.535], [2.266, 0.579, 5.244], [10.576, 0.78, 4.812], [10.039, 0.737, 9.8], [4.554, 5.52, 3.551], [4.835, 4.529, 7.645], [7.57, 4.713, 2.344], [8.434, 2.038, 1.536], [7.482, 7.855, 0.148], [5.218, 6.773, 1.141], [1.2, 2.873, 4.348], [6.804, 4.712, 10.023], [5.086, 7.473, 5.816], [6.791, 7.37, 7.763], [8.5, 2.982, 4.461], [1.261, 5.937, 3.452], [1.972, 8.072, 4.897], [7.5, 3.001, 7.436], [9.124, 8.794, 9.031], [1.25, 0.593, 7.856], [10.356, 7.135, 1.772], [7.159, 1.856, 9.748], [9.144, 5.397, 7.737], [3.246, 1.295, 2.603], [9.956, 5.446, 5.107], [4.658, 1.556, 8.199], [1.546, 3.752, 9.038], [3.767, 9.06, 10.719], [4.357, 3.637, 10.16], [7.596, 9.166, 5.772], [0.666, 8.846, 10.092], [8.95, 0.189, 7.464], [5.644, 10.632, 0.518], [9.512, 6.181, 10.268], [10.178, 4.456, 1.88], [10.157, 2.86, 7.049], [0.207, 9.189, 6.856], [7.101, 5.253, 5.488]], "Sn": [[1.005, 5.552, 1.431], [1.392, 0.98, 3.388], [9.577, 8.132, 0.097], [5.858, 3.177, 8.783], [2.399, 7.73, 10.059], [8.699, 4.174, 6.157], [5.939, 8.738, 1.136], [0.857, 1.897, 6.172], [4.773, 7.905, 7.808], [10.809, 5.028, 8.958], [10.706, 10.079, 8.622], [8.906, 1.983, 8.602]], "Zn": [[3.717, 6.997, 2.557], [8.536, 8.973, 2.909], [9.85, 0.691, 0.903], [9.822, 2.732, 3.044], [4.669, 10.822, 9.63], [2.769, 4.675, 7.713], [4.95, 5.478, 10.532], [6.82, 1.248, 0.832], [7.29, 7.184, 5.616], [6.241, 6.044, 2.645]]}}, "structure_relaxed_by_dft": {"cubic_cell_side_angstrom": 10.776, "positions_angstrom": {"In": [[7.457, 9.458, 7.843], [6.642, 3.064, 3.47], [3.746, 2.632, 1.085], [0.972, 6.381, 5.638], [8.345, 3.897, 0.574], [9.141, 5.896, 3.217], [2.523, 1.991, 8.874], [2.658, 4.274, 3.863], [7.713, 6.259, 9.09], [0.919, 8.162, 3.027], [4.965, 5.135, 5.623], [5.56, 9.185, 4.426], [3.297, 10.277, 1.417], [2.287, 9.53, 6.219], [9.523, 9.9, 5.5], [4.194, 1.491, 5.989]], "O": [[2.186, 7.271, 1.371], [0.277, 1.734, 1.932], [4.983, 3.007, 4.806], [3.961, 6.563, 9.155], [9.294, 9.665, 1.257], [1.12, 6.062, 7.652], [6.741, 9.709, 2.757], [3.126, 0.971, 10.561], [2.87, 8.594, 7.991], [9.543, 3.488, 9.706], [7.464, 7.195, 3.508], [1.246, 5.935, 10.256], [4.5, 10.203, 5.852], [1.478, 9.997, 2.381], [2.601, 2.675, 6.797], [2.812, 5.204, 5.727], [4.35, 8.786, 2.679], [2.514, 4.181, 1.751], [9.894, 8.469, 4.067], [5.702, 2.594, 1.732], [5.564, 9.493, 8.504], [2.265, 0.585, 5.187], [10.507, 0.772, 4.754], [10.007, 0.731, 9.728], [4.501, 5.467, 3.529], [4.823, 4.489, 7.596], [7.525, 4.698, 2.346], [8.395, 2.009, 1.579], [7.411, 7.805, 0.12], [5.16, 6.697, 1.119], [1.152, 2.88, 4.31], [6.738, 4.652, 9.972], [5.038, 7.415, 5.752], [6.746, 7.313, 7.686], [8.472, 2.933, 4.451], [1.242, 5.908, 3.438], [1.992, 8.041, 4.841], [7.444, 2.957, 7.377], [9.064, 8.734, 8.957], [1.269, 0.567, 7.783], [10.265, 7.093, 1.755], [7.123, 1.809, 9.696], [9.053, 5.368, 7.686], [3.263, 1.269, 2.618], [9.89, 5.427, 5.091], [4.639, 1.518, 8.144], [1.499, 3.724, 8.946], [3.791, 8.947, 10.656], [4.281, 3.564, 10.066], [7.526, 9.13, 5.722], [0.67, 8.785, 10.032], [8.903, 0.196, 7.397], [5.584, 10.575, 0.513], [9.438, 6.132, 10.208], [10.103, 4.423, 1.875], [10.102, 2.85, 7.015], [0.208, 9.09, 6.788], [7.057, 5.205, 5.418]], "Sn": [[0.993, 5.502, 1.424], [1.39, 0.981, 3.351], [9.508, 8.083, 0.09], [5.828, 3.133, 8.726], [2.383, 7.656, 9.975], [8.639, 4.136, 6.115], [5.852, 8.668, 1.093], [0.861, 1.895, 6.13], [4.73, 7.84, 7.734], [10.713, 5.004, 8.892], [10.655, 9.997, 8.55], [8.854, 1.96, 8.55]], "Zn": [[3.667, 6.933, 2.551], [8.458, 8.925, 2.877], [9.829, 0.704, 0.9], [9.818, 2.736, 3.045], [4.64, 10.772, 9.552], [2.757, 4.69, 7.693], [4.881, 5.397, 10.465], [6.808, 1.191, 0.874], [7.257, 7.134, 5.596], [6.178, 6.005, 2.631]]}}, "run_times": ["r²SCAN response to a field in our DFT code, 4 runs (96 to 101 atoms): 27 to 29 s each on one H100."]}